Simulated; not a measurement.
{"formula": "YRh2Sn4", "space_group": "Pnma", "property": "Bader charges", "method": {"name": "r²SCAN, with Bader's analysis of the density", "program": "our DFT code", "known_error": "In our tests on over 100 crystals, our DFT code's and VASP's mean charges of an element differed by 0.01 e in the median, and by about 0.3 e at most, in perchlorates, where our DFT code's match a calculation with all the electrons."}, "notes": ["Sites are numbered by element in the order of the structure's list, and are given only where an element's atoms differ by 0.05 e or more.", "A Bader charge is not an oxidation state: in a salt it's usually smaller, and in an alloy it also counts how the atoms share the space.", "Our own script averages the atoms' charges, and gives any maximum of the density on a bond between two like atoms of a non-metal or metalloid to those atoms.", "Electrons between the atoms, as in an electride, count as an atom's unless the density has a maximum there.", "The values leave out spin–orbit coupling."], "structure": {"cell": {"a": 18.306, "b": 4.405, "c": 7.274}, "sites": [["Y", "4c", 0.143, 0.25, 0.009], ["Rh", "4c", 0.2139, 0.25, 0.5234], ["Rh", "4c", 0.4654, 0.25, 0.7506], ["Sn", "4c", 0.0664, 0.25, 0.4767], ["Sn", "4c", 0.305, 0.25, 0.2306], ["Sn", "4c", 0.3184, 0.25, 0.8076], ["Sn", "4c", 0.4668, 0.25, 0.3723]], "relaxed_in": "r²SCAN", "starting_structure": "a calculated one from the Alexandria database"}, "values": {"mean_charges_e": {"Y": 1.62, "Rh": -1.1, "Sn": 0.14}, "charges_of_unlike_sites_e": {"Sn1": 0.5, "Sn2": -0.02, "Sn3": 0.13, "Sn4": -0.03}, "mean_basin_volumes_Å3": {"Y": 16.3, "Rh": 21.3, "Sn": 21.9}}, "ground_state": {"method": "r²SCAN", "program": "our DFT code", "energy_above_hull_meV_per_atom": 11, "magnetic_order": "none"}, "run_times": {"this_property": ["Our DFT code, r²SCAN single point with Bader charges (28 atoms, 160 k-points): 84 s on 16 vCPUs (Intel Xeon)."]}}